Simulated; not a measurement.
{"formula": "NiAuSn2", "space_group": "P-3m1", "property": "relaxed structure and formation energy", "method": {"name": "r²SCAN", "program": "dft", "known_error": "On alloys and other crystals with few anions or none in our tests, it missed measured formation enthalpies by 0.05 eV per atom and volumes by 1.5% on average. Its competing phases and elements may have used one too. Put on one zero, their energies agreed within 0.13 meV per atom in nine of ten, but about one magnetic run in fifty ended in another state."}, "notes": ["A learned potential took the relaxation's first steps, and DFT finished it. No distortion of lower symmetry was looked for, except any that an order of spins or orbitals brings, so the crystal may be unstable against one.", "The values with spin–orbit coupling rest on a further run, with no atom moved. All the others leave it out.", "The hull is built from a list of measured and predicted phases of these elements, in the same method. Most of those were relaxed by a learned potential and then loosely by DFT, which in a few left the potential's cell as it was.", "In our tests the cohesive energies of 22 transition metals missed by 0.4 eV per atom on average, and a compound carries its elements' errors in proportion.", "The states at the Fermi level are averaged over about 0.1 eV.", "The formation energy is relative to ferromagnetic fcc Ni, fcc Au and grey Sn.", "The relaxed crystal is itself among the listed phases, one from the Materials Project.", "r²SCAN puts grey tin, the reference for Sn, about 0.1 eV per atom too far below white tin, the metal (against the real difference in Mehl et al., arXiv:2010.07168). So a metal's formation energy can be about 0.1 eV too high for each Sn atom, as our fit to measured intermetallics also finds, with a wide scatter. That changes its energy above the hull only where elemental Sn is a competing phase."], "structure": {"cell": {"a": 4.126, "c": 5.298}, "sites": [["Ni", "1a", 0, 0, 0], ["Au", "1b", 0, 0, 0.5], ["Sn", "2d", "1/3", "2/3", 0.21]], "relaxed_in": "r²SCAN", "before_relaxation": {"source": "a calculated one from the Materials Project", "space_group": "P-3m1", "cell": {"a": 4.124, "c": 5.312}, "sites": [["Ni", "1a", 0, 0, 0], ["Au", "1b", 0, 0, 0.5], ["Sn", "2d", "1/3", "2/3", 0.2103]]}}, "values": {"formation_energy_eV_per_atom": -0.197, "energy_above_hull_meV_per_atom": 0, "cohesive_energy_eV_per_atom": 3.85, "band_gap_eV": 0.0, "states_at_fermi_level_per_eV_per_atom": 0.47, "unenhanced_sommerfeld_coefficient_mJ_per_K2_per_mol_of_atoms": 1.11, "density_g_per_cm3": 10.48, "volume_Å3_per_atom": 19.53, "magnetic_order": "none", "formation_energy_with_spin_orbit_eV_per_atom": -0.204, "band_gap_with_spin_orbit_eV": 0.0, "states_at_fermi_level_with_spin_orbit_per_eV_per_atom": 0.47, "dimensions_of_bonding": 3, "is_polar": false, "nearest_neighbours_Å": {"Ni–Sn": 2.63, "Ni–Au": 2.65}, "neighbours": {"Ni": "6 Sn at 2.63 Å and 2 Au at 2.65 Å", "Au": "2 Ni at 2.65 Å and 6 Sn at 2.83 Å", "Sn": "3 Ni at 2.63 Å, 3 Au at 2.83 Å and 3 Sn at 3.26 Å"}, "lowest_mixture_of_other_formulas": [{"formula": "AuSn", "space_group": "P6_3/mmc", "share_of_atoms": 0.438, "formation_energy_eV_per_atom": -0.13, "structure_is_from": "the Materials Project"}, {"formula": "Ni6Sn5", "space_group": "C2/c", "share_of_atoms": 0.344, "formation_energy_eV_per_atom": -0.226, "structure_is_from": "our own calculations"}, {"formula": "Ni2AuSn4", "space_group": "R-3m", "share_of_atoms": 0.219, "formation_energy_eV_per_atom": -0.181, "structure_is_from": "the Materials Project"}], "energy_above_that_mixture_meV_per_atom": -23}, "notes_on_the_results": {"notes": ["Learned potentials relaxed some other structures of this formula and put them higher, and DFT didn't calculate them. The nearest is in space group P-6m2, and is estimated to lie about 280 meV per atom higher.", "No lower state came from starting with parallel or opposed spins. The first, coarse run had moments, which died in the relaxation."]}, "run_times": {"relaxation_and_ground_state": ["r²SCAN single point, 8 runs: from 7 s (4 atoms, 576 k-points, light settings) to 16 s (8 atoms, 243 k-points, spin-polarised, light settings) on 4 vCPUs (AMD EPYC), summing to 76 s.", "r²SCAN single point, 2 runs (8 atoms, 288 k-points, spin-polarised, light settings): 16 to 18 s each on 16 vCPUs (AMD EPYC).", "r²SCAN relaxation, 2 runs (4 atoms, 525 k-points, spin-polarised): 19 s (6 steps) and 23 s (5 steps) on 4 vCPUs (AMD EPYC).", "r²SCAN relaxation (4 atoms, 3,328 k-points, 5 steps): 19 s on 16 vCPUs (AMD EPYC).", "r²SCAN single point with band energies (4 atoms, 800 k-points, bands at 330 k-points): 14 s on 4 vCPUs (AMD EPYC).", "r²SCAN single point with density of states (4 atoms, 2,112 k-points): 17 s on 4 vCPUs (AMD EPYC).", "r²SCAN+SOC single point with density of states (4 atoms, 2,112 k-points): 18 s on 16 vCPUs (AMD EPYC).", "Together these used 29 vCPU-minutes."]}}